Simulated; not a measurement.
{"kind": "the pinning of a ferroelectric domain wall by a point defect", "material": "Hf₀.₅Zr₀.₅O₂ (ordered, in planes that alternate along c)", "phase": "the polar orthorhombic phase (Pca2₁), with its long axis a, its polar and spacer layers of oxygen stacked along b, and its polar axis c. Its non-polar parent is taken as the cubic fluorite", "condition": "on its own relaxed lattice", "wall": "180° wall on (010), with the tetragonal pattern reversed and the polar layers in register, which is locally Pbca", "domains": "B is A under the operation (a,b,−c) about a cation's site of the cubic fluorite. The tetragonal pattern is the oxygen columns' alternating shift along a.", "route": "As the wall moves, the threefold oxygens pass through the cations' plane, into the next tetrahedron along c. A layer that is half switched shears towards the monoclinic phase, and isn't counted as a form of this wall.", "defect": "Si in place of Hf paired with a vacancy of O, neutral", "site": "at (0, 0, 0) and (0.25, −0.25, −0.25) of the non-polar parent's cell. The oxygen's site has 3 cation neighbours in A and 3 in B", "method": "Plane-wave PAW DFT at 0 K, with no applied field and no zero-point energy, in our DFT code, whose builds are named with the runs below. The main method is r²SCAN+rVV10, on whose forces the structures were relaxed. The periodic cell has 168 sites and two walls, and is 35 Å long. Its vectors are held at the clean cell's, midway through a step. The defect repeats every 7.3 Å along the wall, one to 53 Å², and every energy is for that area. One wall was put at 4 places, 5.0 Å apart. At each, the defect began on its own site, wherever the switching had carried that, and its diffusion wasn't searched. Deep in a domain the defect lies 12.0 Å or more from either wall. Each time DFT relaxed it, the learned potential PET-MAD then relaxed 11 shaken copies, and DFT tried the lowest other forms that it found, and those from the wall's other places, if any. PET-MAD also relaxed up to 24 starts each time with one nearby oxygen moved by about 1 Å. DFT tried up to three low forms from those, and any like forms from the other places, short of a hop, which lowered 2 of the 6 structures, by up to 0.34 eV. Switching carries one part of the defect along, and a wall that leaves it behind wasn't calculated. A wall's stated distance leaves out any slide or lean of under a fifth of a step. At its lowest place, the host's moves and any empty site count from a clean cell whose wall lies only about there, which can shift them by 0.1 Å or more. A climbing elastic band joins each place to the next. It began on the clean wall's path, and on another too where PET-MAD found a lower one from other orders of the moving rows. The values in r²SCAN, PBEsol, LDA and HSE06 are single points on the main method's structures, stretched to each one's own lattice, which tend to agree better than separate relaxations would. Our DFT code's energies are on a shifted 2×2×1 k-mesh, at a cutoff of 540 eV (510 in HSE06). Its search for lower electronic states was on for each of those points. They began as closed shells, and all of the main method's were also tested with spin.", "numerical_checks": "For 55 cases in AlN, GaN and ZnO, a cell of 1.5 or 2 times the area, with longer columns, changed 54 bindings by 0.012 eV on average (7% of their mean size, and 0.15 eV at most, though some under 0.04 eV rose by half or more), and one by 0.22 eV, or 46% (GaN's N vacancy with a charge of +3, which took another form in the wider cell). But the barrier through the defect, less the clean wall's, fell in 46 of the 47 that have one, on average by about 100% of its mean size, and in nine enough to change its sign. For three defects in PbTiO₃, at 2.25 times the area, those two changes were 27% and 87%. For six at HfO₂'s Pbca wall, at twice the area, they were 7% and 104%, and for a charged vacancy the second changed sign. At another of HfO₂'s (010) walls three bindings fell by 8 to 38%, most for a charged vacancy that had held the wall partway through a step. So barriers, and such bindings, hold only for the cell that is named. Other walls of fluorites, and the niobates, hadn't been compared so. In 16 cases VASP's bindings on the same structures differed by 4% on average. Three times as many shaken copies changed none of 15 defects in AlN, HfO₂ and PbTiO₃ by over 1 meV, but shakes can miss a lower form altogether. Only fluorites can have had such starts, and the method says if they did. ", "series": ["The 180° wall on (010), with the tetragonal pattern reversed and the polar layers in register, which is locally Pbca, moving so that the threefold oxygens pass through the cations' plane, into the next tetrahedron along c, in Hf₀.₅Zr₀.₅O₂ (ordered, in planes that alternate along c), on its own relaxed lattice, with a defect at (0, 0, 0) and (0.25, −0.25, −0.25) of the non-polar parent's cell, in a supercell of 168 sites, changing the defect", "The 180° wall on (010), with the tetragonal pattern reversed and the polar layers in register, which is locally Pbca, moving so that the threefold oxygens pass through the cations' plane, into the next tetrahedron along c, with Si in place of a cation paired with a vacancy of O, neutral, at (0, 0, 0) and (0.25, −0.25, −0.25) of the non-polar parent's cell, in a supercell of 168 sites, changing the crystal"], "lab_check": "No measured wall energy, barrier or binding energy was found for HfO₂ or ZrO₂, so these values are unchecked. Of the first twelve 180° walls calculated in Hf₀.₅Zr₀.₅O₂, the main method's lowest is the one that is locally Pbca, which is the one that has been imaged (PMC8814215). That is a weak test, since earlier calculations agree. A preprint's line scans find more La at two of HfO₂'s walls than in the domains (arXiv:2603.15041), and our mark, set beforehand, was that La paired with a vacancy binds by over 0.05 eV at more than half of the walls. It does so at four of the six that were calculated, one of them by only 0.07 eV, and the other two give no binding, since the vacancy hops. That too is weak, as it tests only a sign, and our rule for telling a hop was settled after those runs.", "doubts": ["Some of these results are doubtful; see the notes after them."], "frame": "The wall lies in the xy plane, with the domain A above it and B below, and a step moves it upwards, so that B grows. From the non-polar parent, A's cations are shifted against its anions towards +x, and B's towards −x, and at a 90° wall both towards +z as well. A row is a line of atoms along x.", "meanings": "The binding energy is how far the lowest of the wall's places lies below the defect deep in the domain that it prefers. It's about zero or negative for a defect that repels the wall. It's counted from the named site, and another may be far lower even in a domain. The highest climb is the largest rise from any place to a later one as the wall passes, where steps beyond those calculated are taken to have the clean barrier.", "binding_energy_eV": {"r²SCAN+rVV10": -0.075, "r²SCAN": -0.073, "PBEsol": -0.022, "LDA": -0.022, "HSE06": -0.068}, "energy_deep_in_B_less_that_deep_in_A_eV": {"r²SCAN+rVV10": -0.071, "r²SCAN": -0.064, "PBEsol": 0.05, "LDA": 0.021, "HSE06": -0.079}, "clean_wall's_barrier_eV": {"r²SCAN+rVV10": 0.743, "r²SCAN": 0.774, "PBEsol": 0.729, "LDA": 0.766, "HSE06": 0.849}, "barrier_of_the_step_through_the_defect_upwards_and_downwards_eV": {"r²SCAN+rVV10": [0.817, 0.339], "r²SCAN": [0.885, 0.355], "PBEsol": [0.856, 0.338], "LDA": [0.786, 0.347], "HSE06": [0.886, 0.384]}, "highest_climb_to_pass_the_defect_upwards_and_downwards_eV": {"r²SCAN+rVV10": [1.612, 1.683], "r²SCAN": [1.695, 1.759], "PBEsol": [1.542, 1.492], "LDA": [1.487, 1.466], "HSE06": [1.757, 1.836]}, "agreement": "The methods agree on the sign of the defect's binding energy to the wall, and span 71% of the largest value. The methods agree on the sign of the barrier of the step through the defect, as the mean of its two directions, less the clean wall's, and span 38% of the largest value. The methods agree on the sign of the highest climb to pass the defect, in the harder direction, less the clean wall's barrier, and span 27% of the largest value.", "as_the_wall_passes": {"states": ["defect deep in A", "wall 8.2 Å below the pair's middle", "top of band 1", "wall 3.2 Å below the pair's middle", "top of band 2", "wall 1.9 Å above the pair's middle", "top of band 3", "wall 6.9 Å above the pair's middle", "defect deep in B"], "energies_eV": {"r²SCAN+rVV10": [0.0, 0.027, 1.086, 0.324, 1.142, 0.803, 1.612, 0.004, -0.071], "r²SCAN": [0.0, 0.027, 1.153, 0.364, 1.248, 0.893, 1.695, 0.009, -0.064], "PBEsol": [0.0, 0.022, 0.99, 0.246, 1.102, 0.764, 1.542, 0.114, 0.05], "LDA": [0.0, 0.022, 1.028, 0.242, 1.028, 0.681, 1.487, 0.085, 0.021], "HSE06": [0.0, 0.026, 1.251, 0.383, 1.269, 0.884, 1.757, -0.01, -0.079]}}, "in_r²SCAN+rVV10": {"clean_wall_energy_mJ_per_m2": -31, "single_domain": {"lattice_Å": {"a": 5.251, "b": 5.039, "c": 5.063}, "change_of_polarisation_as_the_wall_passes_by_Berry_phases_µC_per_cm2": 134.4}, "deep_in_A": {"Si in place of Hf": {"distances_to_the_nearest_counter_ions_Å": [1.74, 1.75, 1.77, 2.56, 2.59, 2.78, 2.82, 3.72], "Bader_charge": 1.93}, "a vacancy of O": {"distances_of_the_nearest_counter_ions_from_the_empty_site_Å": [1.98, 2.06, 2.14, 3.25]}, "from_the_first_part_to_the_second_Å": [-1.71, 0.6, -0.81], "furthest_move_of_a_host_atom": "O, by 0.90 Å"}, "deep_in_B": {"Si in place of Hf": {"distances_to_the_nearest_counter_ions_Å": [1.67, 1.68, 1.69, 1.69, 2.64, 2.65, 2.71, 2.79], "Bader_charge": 3.3}, "a vacancy of O": {"distances_of_the_nearest_counter_ions_from_the_empty_site_Å": [1.89, 2.03, 2.09, 3.18]}, "from_the_first_part_to_the_second_Å": [-3.28, 0.74, -0.87], "furthest_move_of_a_host_atom": "O, by 0.94 Å"}, "at_the_lowest_of_the_wall's_places": {"Si in place of Hf": {"distances_to_the_nearest_counter_ions_Å": [1.67, 1.69, 1.69, 1.69, 2.62, 2.65, 2.71, 2.79], "Bader_charge": 3.3}, "a vacancy of O": {"distances_of_the_nearest_counter_ions_from_the_empty_site_Å": [1.89, 2.03, 2.09, 3.18]}, "from_the_first_part_to_the_second_Å": [-3.29, 0.74, -0.87], "furthest_move_of_a_host_atom": "O, by 0.94 Å"}}, "from_the_last_filled_level_to_the_first_empty_one_on_the_k-mesh_deep_in_A_deep_in_B_and_at_the_lowest_place_eV": {"r²SCAN+rVV10": [2.52, 1.64, 1.64], "HSE06": [3.26, 2.32, 2.32], "with_the_walls_and_no_defect": {"r²SCAN+rVV10": 4.6, "HSE06": 5.72}}, "structure_in_r²SCAN+rVV10": {"about": "The atoms within 3.9 Å of the first-named part of the defect at the lowest of the wall's places, in Å from it.", "atoms": ["Si 0.000 0.000 0.000", "O -0.886 -0.800 -1.170", "O 1.162 0.851 -0.875", "O -1.082 0.888 0.941", "O 0.950 -0.990 0.987", "O -1.505 -1.678 1.343", "O 1.355 1.571 1.652", "O -1.438 1.740 -1.504", "O 1.539 -1.759 -1.520", "Zr -2.459 -0.104 2.412", "Zr 2.382 2.500 0.137", "Zr 2.449 -0.103 2.443", "Hf -0.033 -2.494 2.450", "Zr 2.417 -0.076 -2.529", "Zr -2.505 0.050 -2.445", "Hf -0.079 -2.508 -2.497", "O -0.707 -0.661 3.433", "Zr -2.550 2.516 -0.050", "Zr 2.513 -2.735 -0.050", "Hf -0.072 2.834 -2.583", "Hf 0.023 2.904 2.512", "Zr -2.681 -2.751 0.137", "O -1.172 -3.517 -1.087"]}, "notes_on_the_results": {"doubts": ["Deep in A the defect shifted 1 of the rows beside it by over a third of a reversal.", "Deep in B the defect shifted 1 of the rows beside it by over a third of a reversal.", "Band 2 has more humps than its images resolve, so a lower form or path may have been missed.", "Band 3 has more humps than its images resolve, so a lower form or path may have been missed."]}, "run_times": ["r²SCAN+rVV10 relaxation of the unit cell in our DFT code, with starts or steps proposed by the learned potential PET-MAD, and its Berry phases (12 atoms): 55 s on 8 vCPUs (AMD EPYC).", "r²SCAN+rVV10 relaxations and elastic bands of a clean wall in our DFT code, with starts or steps proposed by the learned potential PET-MAD (84 atoms): 2,424 s on 8 vCPUs (AMD EPYC).", "r²SCAN+rVV10 single points in our DFT code, with a search for lower electronic states (84 atoms): 437 s on 8 vCPUs (AMD EPYC).", "r²SCAN+rVV10 relaxations and elastic bands of the clean wall in the defect's cell, in our DFT code, with starts or steps proposed by the learned potential PET-MAD (168 atoms): 2,375 s on 16 vCPUs (AMD EPYC).", "r²SCAN+rVV10 relaxations of the defect with the wall at one place, in our DFT code, with starts or steps proposed by the learned potential PET-MAD, 6 runs (167 atoms): 315 to 1,247 s each on 16 vCPUs (AMD EPYC 9755, AMD EPYC 9R45, Intel Xeon, Intel Xeon Platinum 8488C).", "r²SCAN+rVV10 relaxations in our DFT code, where the defect's forms at the wall's places differed, from each other's, 2 runs (167 atoms): 1,083 to 1,883 s each on 16 vCPUs (Intel Xeon).", "a search by the learned potential PET-MAD for forms of the defect with one anion moved far, and r²SCAN+rVV10 relaxations in our DFT code of any low ones, 6 runs (167 atoms): 632 to 1,875 s each on 16 vCPUs (AMD EPYC, Intel Xeon).", "r²SCAN+rVV10 elastic bands of one step of the wall, in our DFT code, with starts or steps proposed by the learned potential PET-MAD, 3 runs (167 atoms): 1,918 to 4,598 s each on 16 vCPUs (AMD EPYC, Intel Xeon).", "r²SCAN+rVV10 single points in our DFT code, with a search for lower electronic states, 2 runs (167 to 168 atoms): 890 to 5,106 s each on 16 vCPUs (AMD EPYC).", "r²SCAN relaxation of the unit cell in our DFT code, with starts or steps proposed by the learned potential PET-MAD, and its Berry phases (12 atoms): 61 s on 8 vCPUs (AMD EPYC).", "r²SCAN single points in our DFT code, with a search for lower electronic states, 2 runs (167 to 168 atoms): 510 to 1,117 s each on 16 vCPUs (AMD EPYC).", "PBEsol relaxation of the unit cell in our DFT code, with starts or steps proposed by the learned potential PET-MAD, and its Berry phases (12 atoms): 62 s on 8 vCPUs (AMD EPYC).", "PBEsol single points in our DFT code, with a search for lower electronic states, 2 runs (167 to 168 atoms): 117 to 336 s each on 16 vCPUs (AMD EPYC).", "LDA relaxation of the unit cell in our DFT code, with starts or steps proposed by the learned potential PET-MAD, and its Berry phases (12 atoms): 55 s on 8 vCPUs (AMD EPYC).", "LDA single points in our DFT code, with a search for lower electronic states, 2 runs (167 to 168 atoms): 130 to 324 s each on 16 vCPUs (AMD EPYC, Intel Xeon).", "HSE06 relaxation of the unit cell in our DFT code, with starts or steps proposed by the learned potential PET-MAD (12 atoms): 60 s on 8 vCPUs (AMD EPYC).", "HSE06 single points in our DFT code, with a search for lower electronic states (168 atoms): 93 s on one H200.", "HSE06 single points in our DFT code, with a search for lower electronic states (167 atoms): 7,158 s on 16 vCPUs (Intel Xeon)."]}